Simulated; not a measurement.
{"formula": "Y3CuSnS7", "space_group": "P6_3", "property": "Seebeck coefficient against doping and temperature", "of": {"carriers": "holes"}, "method": {"name": "Boltzmann equation at a constant relaxation time, on r²SCAN's bands with spin–orbit coupling", "program": "The DFT code and BoltzTraP2 26.3.1", "known_error": "In our only tests with gaps over 1 eV in r²SCAN, on three oxides and TiCoSb, whose gaps reach 2.2 eV, it fell short of all 14 measured coefficients, typically by a third. Our checks add no k-points between the lines that a note describes, so a value can occasionally be off by several times what they show, above all where many bands cross near an edge, as in a supercell."}, "notes": ["Each mass is that of one parabolic band with as many holes and the same conductivity or Seebeck coefficient.", "The values without an axis are for grains of all orientations side by side.", "While one sign of carrier conducts, the coefficient depends on how the relaxation time changes with energy, and not on its length. The second set of values has scattering in proportion to the density of states, which in doped crystals missed measurements by more, nearly always falling short, and sometimes had the wrong sign.", "The highest power factor is sought among the dopings of 10¹⁷ to 10²¹ per cm³ that give the coefficient the carriers' own sign, and leave the Fermi level within 0.5 eV of the gap.", "Doping only moves the Fermi level in the static crystal's bands, which is crude at 10²¹ per cm³. Phonon drag and polarons are left out, and whether the crystal can be so doped or so heated isn't calculated.", "The remaining notes are on the crystal's structure and ground state.", "r²SCAN puts Cu's and Ag's filled d levels too high, so such a compound's gap is typically 0.6 to 1.1 eV too narrow, and can close."], "values": {"net_doping_per_cm3": [1e+18, 1e+19, 1e+20, 1e+21], "seebeck_coefficient_microvolt_per_K": {"300 K": [555, 359, 178, 40], "600 K": [661, 463, 268, 92], "900 K": [716, 518, 320, 131]}, "seebeck_coefficient_with_scattering_by_density_of_states_microvolt_per_K": {"300 K": [471, 275, 101, -38], "600 K": [587, 389, 195, 17], "900 K": [652, 454, 256, 65]}, "seebeck_coefficient_by_axis_microvolt_per_K": {"a": {"300 K": [555, 358, 177, 34], "600 K": [656, 458, 263, 82], "900 K": [708, 510, 313, 121]}, "c": {"300 K": [558, 362, 183, 69], "600 K": [684, 486, 293, 129], "900 K": [745, 548, 351, 166]}}, "conductivity_over_relaxation_time_1e18_per_ohm_m_s": {"300 K": [0.02, 0.19, 1.7, 7.9], "600 K": [0.0094, 0.094, 0.87, 5.3], "900 K": [0.0052, 0.052, 0.5, 3.6]}, "conductivity_over_relaxation_time_by_axis_1e18_per_ohm_m_s": {"a": {"300 K": [0.025, 0.25, 2.2, 9.8], "600 K": [0.012, 0.12, 1.1, 6.3], "900 K": [0.0063, 0.062, 0.6, 4.2]}, "c": {"300 K": [0.0093, 0.092, 0.82, 4.1], "600 K": [0.0049, 0.049, 0.46, 3.2], "900 K": [0.0031, 0.031, 0.3, 2.4]}}, "undoped_seebeck_coefficient_microvolt_per_K": {"900 K": -740}, "undoped_seebeck_coefficient_with_scattering_by_density_of_states_microvolt_per_K": {"900 K": -777}, "undoped_seebeck_coefficient_by_axis_microvolt_per_K": {"a": {"900 K": -184}, "c": {"900 K": -1046}}, "undoped_conductivity_over_relaxation_time_1e18_per_ohm_m_s": {"900 K": 0.00011}, "undoped_conductivity_over_relaxation_time_by_axis_1e18_per_ohm_m_s": {"a": {"900 K": 5.6e-05}, "c": {"900 K": 0.00021}}, "undoped_carriers_of_each_sign_per_cm3": {"900 K": 3700000000000000.0}, "fermi_level_below_the_valence_band_top_eV": {"300 K": [-0.1, -0.04, 0.03, 0.13], "600 K": [-0.29, -0.17, -0.05, 0.1], "900 K": [-0.51, -0.33, -0.15, 0.05]}, "conductivity_mass_in_electron_masses": {"300 K": [1.4, 1.4, 1.6, 3.6], "600 K": [3.0, 3.0, 3.2, 5.4], "900 K": [5.4, 5.4, 5.6, 7.8]}, "seebeck_mass_in_electron_masses": {"300 K": [1.6, 1.6, 1.7, 1.3], "600 K": [1.8, 1.8, 1.8, 1.6], "900 K": [1.9, 1.9, 1.9, 1.7]}, "highest_power_factor_over_relaxation_time_1e10_W_per_m_K2_s": {"300 K": 5.5, "600 K": 7.4, "900 K": 7.4}, "doping_at_that_power_factor_per_cm3": {"300 K": 1e+20, "600 K": 3e+20, "900 K": 4e+20}, "seebeck_coefficient_at_that_power_factor_microvolt_per_K": {"300 K": 162, "600 K": 188, "900 K": 195}, "gap_of_these_bands_eV": 1.83}, "structure": {"cell": {"a": 9.736, "c": 6.259}, "sites": [["Y", "6c", 0.1526, 0.3602, 0], ["Cu", "2a", 0, 0, 0.3847], ["Sn", "2b", "1/3", "2/3", 0.5648], ["S", "2b", "1/3", "2/3", 0.184], ["S", "6c", 0.0831, 0.5612, 0.7449], ["S", "6c", 0.1161, 0.2607, 0.4173]], "relaxed_in": "r²SCAN", "starting_structure": "a calculated one from the Materials Project"}, "ground_state": {"method": "r²SCAN", "program": "dft", "energy_above_hull_meV_per_atom": 15, "magnetic_order": "none"}, "notes_on_the_results": {"notes": ["The bands have a gap of 1.83 eV, against a gap of 1.84 eV without spin–orbit coupling.", "Within 0.3 eV of their top, the valence bands have maxima at a point near k = (0, 0, 0.35) (2 valleys, in one spin–orbit branch), at a point near k = (0, 0, 0.33) (2 valleys, in one spin–orbit branch, 0.03 eV lower), at Γ (one valley, 0.14 eV lower) and at K (one valley, in one spin–orbit branch, 0.30 eV lower). Here k is in the reciprocal axes of the conventional cell. Valleys with a barrier of under 15 meV between them count as one. Where the coupling parts the spins, a valley that is named for a point may lie beside it. Where two bands cross, the interpolation can make the crossing look like a valley.", "The sums count the calculated bands' states within 1.2 eV of the band edges, with BoltzTraP2's limit on the Fermi function's argument (fd._FD_XMAX) set to 60. For the second set, our script finds the mean squared velocity at each energy in bins of 0.005 meV, on up to eight randomly shifted k-meshes.", "BoltzTraP2 interpolated the bands from 610 k-points that symmetry leaves distinct, and misses further points near the edges by about 2 meV. The crystal's lattice planes lie up to 8.4 Å apart, so each k-point near a band edge was put on a line of 16 across the zone, at right angles to those planes. As a check, the sums were repeated with lines of half as many, with other random shifts. That changes the given tables of Seebeck coefficients and conductivities by 2% or less, with a coefficient's size taken as at least 86 μV/K and at most 500.", "The undoped values hang on the gap, and the coefficient above all on the assumption that electrons and holes have the same relaxation time. At 900 K they hold only for a perfect crystal, since a real one's defects can outnumber so few carriers. At 300 and 600 K so few carriers cross the gap that they aren't given."]}, "run_times": {"this_property": ["r²SCAN+SOC single point with band energies, 4 runs (24 atoms, 36 k-points): from 39 s (bands at 16 k-points) to 2.7 min (bands at 92 k-points) on 16 vCPUs (AMD EPYC), summing to 6.0 min.", "r²SCAN+SOC single point with band energies, 3 runs (24 atoms, 36 k-points, bands at 148 k-points): 3.7 to 13 min each on 16 vCPUs (Intel Xeon), summing to 26 min.", "BoltzTraP2, band interpolation and Boltzmann transport, 2 runs (24 atoms, 32 bands): 55 s (610 irreducible k-points) and 59 s (460 irreducible k-points) on 4 vCPUs (AMD EPYC).", "BoltzTraP2, band interpolation and search for valleys (24 atoms, 32 bands, 172 irreducible k-points): 5 s on 4 vCPUs (AMD EPYC).", "Together these used 8.7 vCPU-hours."]}}